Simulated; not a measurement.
{"formula": "C17H11Cl2CuN3", "space_group": "P-1", "property": "effective masses", "method": {"name": "r²SCAN+rVV10 without spin–orbit coupling or phonons, as the bare bands' conductivity masses, averaged over each edge's carriers at 300 K", "program": "The DFT code and BoltzTraP2 26.3.1"}, "notes": ["A carrier's mass is the harmonic mean over directions.", "The distance to the next band is the least at one k-point, among the states within 0.1 eV of the edge.", "The moments are held in their order, which a real crystal may have lost at 300 K. Another order, even of nearly the same energy, can halve or double a heavy mass.", "Values are capped at 50 mₑ. A heavier mass is only rough, and the interpolation's noise can make it far too light.", "Coordinates of k are in the reciprocal axes of the conventional cell.", "The remaining notes are on the crystal's structure and ground state.", "r²SCAN binds monovalent Cu in halides too weakly against divalent Cu and the metal, by 0.3 to 0.5 eV for each Cu atom in our tests against measurement. So it makes the real CuCl, CuBr and CuI unstable, and halides with less Cu too stable.", "Without a U, the gap in r²SCAN+rVV10 of a compound with moments on an open d shell can be several times too narrow.", "r²SCAN+rVV10 can choose the wrong magnetic order, or give one to a crystal that really has none."], "caution": "Some of these results are doubtful; see the notes after them.", "values": {"electron_mass_mₑ": "over 50", "electron_masses_by_direction_mₑ": {"at 17° from [110]": "over 50", "at 16° from a": "over 50", "normal to the ab plane": "over 50"}, "electron_density_of_states_mass_mₑ": 16, "effective_density_of_conduction_states_at_300_K_per_cm3": 1.7e+21, "conduction_bottom_at": "zone-boundary point k = (0, 0, 0.5)", "distance_to_the_next_conduction_band_of_its_spin_eV": 0.45, "hole_mass_mₑ": 19, "hole_masses_by_direction_mₑ": {"at 2° from a": 7.4, "at 14° from b": 46, "normal to the ab plane": "over 50"}, "hole_density_of_states_mass_mₑ": 9.6, "effective_density_of_valence_states_at_300_K_per_cm3": 7.4e+20, "valence_top_at": "zone-boundary point k = (0, 0.5, 0)", "distance_to_the_next_valence_band_of_its_spin_eV": 0.25}, "structure": {"cell": {"a": 7.245, "b": 8.773, "c": 11.977, "alpha": 103.78, "beta": 98.34, "gamma": 101.28}, "sites": [["Cu", "2i", 0.0054, 0.2349, 0.2164], ["C", "2i", 0.0176, 0.9523, 0.2859], ["C", "2i", 0.0244, 0.2107, 0.7139], ["C", "2i", 0.0691, 0.7487, 0.3846], ["C", "2i", 0.1466, 0.0747, 0.3792], ["C", "2i", 0.1581, 0.3189, 0.8119], ["C", "2i", 0.1802, 0.098, 0.8962], ["C", "2i", 0.1952, 0.8655, 0.4745], ["C", "2i", 0.2035, 0.7645, 0.0208], ["C", "2i", 0.2348, 0.2636, 0.9027], ["C", "2i", 0.239, 0.0154, 0.9833], ["C", "2i", 0.238, 0.0321, 0.4748], ["C", "2i", 0.2816, 0.3461, 0.4585], ["C", "2i", 0.3271, 0.8316, 0.1294], ["C", "2i", 0.3605, 0.1599, 0.5656], ["C", "2i", 0.3622, 0.0908, 0.0911], ["C", "2i", 0.3793, 0.3164, 0.5582], ["C", "2i", 0.4072, 0.9969, 0.1647], ["N", "2i", 0.0599, 0.9964, 0.802], ["N", "2i", 0.1608, 0.8536, 0.9496], ["N", "2i", 0.1708, 0.2279, 0.3698], ["H", "2i", 0.0355, 0.6237, 0.3868], ["H", "2i", 0.134, 0.6366, -0.0099], ["H", "2i", 0.1986, 0.4454, 0.8136], ["H", "2i", 0.2611, 0.8315, 0.5494], ["H", "2i", 0.2919, 0.468, 0.4512], ["H", "2i", 0.3326, 0.3464, 0.9797], ["H", "2i", 0.3546, 0.7524, 0.1836], ["H", "2i", 0.4228, 0.2201, 0.1184], ["H", "2i", 0.4355, 0.1349, 0.6418], ["H", "2i", 0.4661, 0.4175, 0.6293], ["H", "2i", 0.5058, 0.0565, 0.248], ["Cl", "2i", 0.2008, 0.4517, 0.189], ["Cl", "2i", 0.2378, 0.6603, 0.6938]], "relaxed_in": "r²SCAN+rVV10", "starting_structure": "a measured one from the Crystallography Open Database"}, "ground_state": {"method": "r²SCAN+rVV10", "program": "dft", "energy_above_hull_meV_per_atom": 224, "magnetic_order": "antiferromagnetic", "kind_of_order_is_decided_in_this_method": false}, "notes_on_the_results": {"notes": ["Electrons, whose edge lies at the zone-boundary point k = (0, 0, 0.5): 81 mₑ at 17° from [110], 370 at 16° from a and 5700 normal to the ab plane, with a harmonic mean of 200. Their density-of-states mass, with all bands and valleys, is 16.4 mₑ. At the edge's own wavevector, the next band of its spin lies 0.57 eV higher. Among the states within 0.1 eV of the edge, that vertical distance falls to about 0.45 eV.", "Holes, whose edge lies at the zone-boundary point k = (0, 0.5, 0): 7.44 mₑ at 2° from a, 46.3 at 14° from b and 1700 normal to the ab plane, with a harmonic mean of 19.1. Their density-of-states mass, with all bands and valleys, is 9.58 mₑ. At the edge's own wavevector, the next band of its spin lies 0.33 eV lower. Among the states within 0.1 eV of the edge, that vertical distance falls to about 0.25 eV.", "HSE06 puts the conduction bottom at Γ, so the electrons' masses may differ from these.", "HSE06 puts the valence top at Γ, so the holes' masses may differ from these.", "The gap of these bands, 1.39 eV, is well under HSE06's, 3.01, but HSE06 can overstate the gaps of such compounds, so either may be the nearer.", "The remaining notes are on the crystal's structure and ground state.", "The magnetic order is undecided, since the lowest states are too close to rank with confidence.", "The gap depends on the order: in r²SCAN+rVV10 and on the same k-points, another state, with a net moment of 1.0 μB per formula unit, has a gap that is 0.06 eV narrower."], "on_the_method": {"known_error": "We have no test on magnets or on crystals of molecules or on bands as narrow as its electrons' and holes', whose masses depend strongly on the functional, and whose real carriers often hop as small polarons."}}, "run_times": {"this_property": ["r²SCAN+rVV10 single point with band energies, 4 runs (68 atoms, 60 k-points, spin-polarised): from 95 s (bands at 38 k-points) to 6.5 min (bands at 320 k-points) on 16 vCPUs (AMD EPYC), summing to 16 min.", "BoltzTraP2, band interpolation and Boltzmann transport (68 atoms, 12 bands, 58 irreducible k-points): 3 s on 4 vCPUs (AMD EPYC).", "Together these used 4.2 vCPU-hours."]}}